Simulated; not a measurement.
{"material": "HfN on diamond(110)", "family": "contacts to diamond", "design": {"semiconductor": "diamond", "face": "(110)", "contact": "HfN", "termination": null}, "name": "HfN on diamond(110)", "semiconductor": "diamond", "semiconductor_face": "(110)", "contact": "HfN", "contact_structure": "rock salt", "contact_space_group": "Fm-3m", "spin": "none, so any magnetic order is left out", "terminating_element": null, "segregated_element": null, "method": "Periodic cells of alternating semiconductor and contact, each with two interfaces and its own orientation of the contact, which takes the strain. The learned potential PET-MAD chose each cell's endings and arrangement. Our DFT code then relaxed all but the semiconductor's middle in r²SCAN (PAW, 480 eV). A barrier joins r²SCAN's Fermi level to the bulk's HSE06 band edges through the electrostatic potential in that middle, with spin–orbit coupling in the valence edge. It and the interface energy are means of the cell's two interfaces. The interface energy is against the bulk semiconductor and the strained contact, whose strain energy is the learned potential's, at the chemical potentials given, which are in the middle of any range that is left free, and against the pure element for any added atoms. That with no reservoir has each cell at the potentials that favour it least, of those that the two crystals allow. A relaxation has settled once its forces are under 0.12 eV/Å and the next step promises under 0.03 eV, or once they are under 0.35 eV/Å and two steps have gained under 0.03 eV.", "check_against_measurements": {"summary": "This method failed its comparison with measurements on such contacts. Against published hole barriers of 38 contacts on bare or terminated diamond, it was 0.62 eV off (root mean square), and 0.31 eV too high on average. The difference between two contacts or terminations was 0.66 eV off, which ties with the 0.67 eV of predicting none. Compounds and interface energies are unchecked. That comparison came before terminated faces were made to keep their order, and a rerun of most of those cases was no better. The calculated gap is 5.30 eV, against a measured 5.47 (as quoted by Baumann and Nemanich, Journal of Applied Physics 83, 2072, 1998). So these values are this method's, and aren't known to be a real contact's.", "properties": {}}, "notes": ["with one cell, the barrier is that of the arrangement found, and another search could give a different one", "every interface is clean and at 0 K; the search lets the outer 3 to 4 Å of each crystal mix, which for a reactive metal can take up most or all of the contact, as that may be only 11 Å thick", "the search is short and can miss the lowest arrangement, and the barriers have no image lowering or band bending", "the k-mesh is shifted to leave out the zone's centre, so states at a band's very edge aren't sampled; a negative barrier means that the Fermi level lies in the band, and its size is rough", "VASP supplied the band edges' small steps from the k-mesh to the true extrema, and the spin–orbit shift"], "electron_barrier_eV": 4.24, "hole_barrier_eV": 1.06, "hse06_band_gap_eV": 5.3, "interface_energy_J_per_m2": 4.02, "interface_energy_with_no_reservoir_J_per_m2": 4.02, "values_are": "means over the cells", "cells_without_a_result": 0, "barrier_standard_error_eV": 0.14, "barrier_standard_error_is": "from the 0.14 eV by which such a contact's cells usually scatter", "chemical_potentials_against_the_elements_eV": {"C": 0.0, "Hf": -1.88, "N": -1.88}, "cells": [{"contact_face": "(100)", "contact_strains_percent": [5.6, -0.5], "area_angstrom2": 53.8, "formula": "C144Hf30N30", "electron_barrier_eV": 4.24, "hole_barrier_eV": 1.06, "interface_energy_J_per_m2": 4.02, "k_mesh": [4, 4, 1], "largest_force_eV_per_angstrom": 0.297, "relaxation_settled": true, "thickest_mixed_layer_angstrom": 0.0, "contact_atoms": 60, "contact_atoms_over_3.6_angstrom_from_the_semiconductors": 40, "structure_from_the_learned_potential": {"lattice_angstrom": [[0.0, 7.121, 0.0], [-7.553, 0.0, 0.0], [-2.532, 1.778, 29.839]], "species": ["N", "N", "N", "N", "N", "Hf", "Hf", "Hf", "Hf", "Hf", "N", "N", "N", "N", "N", "Hf", "Hf", "Hf", "Hf", "Hf", "C", "C", "C", "C", "C", "C", "C", "C", "C", "C", "C", "C", "C", "C", "C", "C", "C", "C", "C", "C", "C", "C", "C", "C", "C", "C", "C", "C", "C", "C", "C", "C", "C", "C", "C", "C", "C", "C", "C", "C", "C", "C", "C", "C", "C", "C", "C", "C", "C", "C", "C", "C", "C", "C", "C", "C", "C", "C", "C", "C", "C", "C", "C", "C", "C", "C", "C", "C", "C", "C", "C", "C", "C", "C", "C", "C", "C", "C", "C", "C", "C", "C", "C", "C", "C", "C", "C", "C", "C", "C", "C", "C", "C", "C", "C", "C", "C", "C", "C", "C", "C", "C", "C", "C", "C", "C", "C", "C", "C", "C", "C", "C", "C", "C", "C", "C", "C", "C", "C", "C", "C", "C", "C", "C", "C", "C", "C", "C", "C", "C", "C", "C", "C", "C", "C", "C", "C", "C", "C", "C", "C", "C", "C", "C", "Hf", "Hf", "Hf", "Hf", "Hf", "N", "N", "N", "N", "N", "Hf", "Hf", "Hf", "Hf", "Hf", "N", "N", "N", "N", "N", "N", "N", "N", "N", "N", "Hf", "Hf", "Hf", "Hf", "Hf", "N", "N", "N", "N", "N", "Hf", "Hf", "Hf", "Hf", "Hf"], "cartesian_positions_angstrom": [[-5.907, 3.308, -11.512], [-2.867, 4.742, -11.511], [-4.386, 0.464, -11.494], [-7.415, 6.172, -11.485], [-1.36, 1.88, -11.486], [-0.612, 4.023, -11.535], [-5.135, 5.436, -11.482], [-3.64, 2.609, -11.479], [-6.636, 1.183, -11.449], [-2.142, 6.864, -11.446], [-5.103, 5.402, -9.445], [-3.671, 2.64, -9.443], [-0.61, 4.03, -9.436], [-6.597, 1.148, -9.34], [-2.178, 6.909, -9.341], [-1.376, 1.969, -8.969], [-7.394, 6.092, -8.971], [-4.384, 0.462, -8.86], [-2.794, 4.644, -8.827], [-5.994, 3.412, -8.824], [-2.487, 2.663, -6.966], [-6.32, 5.368, -6.966], [-5.044, 6.27, -6.951], [-3.761, 1.761, -6.956], [-1.308, 5.421, -6.932], [-7.514, 2.608, -6.928], [-3.775, 5.416, -6.931], [-5.033, 2.612, -6.923], [-0.035, 6.252, -6.867], [-1.23, 1.775, -6.863], [-2.54, 6.138, -6.725], [-6.276, 1.904, -6.72], [-2.512, 3.568, -5.695], [-1.265, 4.438, -5.702], [0.005, 3.602, -5.699], [-6.297, 4.465, -5.696], [-3.776, 4.443, -5.68], [-3.776, 0.906, -5.678], [-5.036, 3.595, -5.673], [-6.286, 0.865, -5.666], [-2.524, 0.053, -5.665], [-5.036, 7.124, -5.67], [-1.259, 0.892, -5.653], [-0.004, 0.015, -5.649], [-2.519, 2.678, -4.413], [-3.78, 1.79, -4.41], [-3.776, 5.343, -4.402], [-1.261, 5.344, -4.414], [-5.036, 2.686, -4.412], [-6.297, 5.347, -4.411], [-0.003, 2.681, -4.418], [-5.037, 6.235, -4.41], [-1.263, 1.786, -4.398], [0.0, 6.237, -4.395], [-6.292, 1.798, -4.391], [-2.519, 6.238, -4.403], [0.0, 0.0, -3.147], [-1.259, 4.451, -3.147], [0.0, 3.561, -3.147], [-1.259, 0.89, -3.147], [-5.036, 0.0, -3.147], [-6.294, 4.451, -3.147], [-5.036, 3.561, -3.147], [-6.294, 0.89, -3.147], [-2.518, 0.0, -3.147], [-3.777, 4.451, -3.147], [-2.518, 3.561, -3.147], [-3.777, 0.89, -3.147], [-6.294, 1.78, -1.888], [0.0, 6.231, -1.888], [-6.294, 5.341, -1.888], [0.0, 2.67, -1.888], [-3.777, 1.78, -1.888], [-5.036, 6.231, -1.888], [-3.777, 5.341, -1.888], [-5.036, 2.67, -1.888], [-1.259, 1.78, -1.888], [-2.518, 6.231, -1.888], [-1.259, 5.341, -1.888], [-2.518, 2.67, -1.888], [-5.036, 3.561, -0.629], [-6.294, 0.89, -0.629], [-5.036, 0.0, -0.629], [-6.294, 4.451, -0.629], [-2.518, 3.561, -0.629], [-3.777, 0.89, -0.629], [-2.518, 0.0, -0.629], [-3.777, 4.451, -0.629], [0.0, 3.561, -0.629], [-1.259, 0.89, -0.629], [0.0, 0.0, -0.629], [-1.259, 4.451, -0.629], [-3.777, 5.341, 0.629], [-5.036, 2.67, 0.629], [-3.777, 1.78, 0.629], [-5.036, 6.231, 0.629], [-1.259, 5.341, 0.629], [-2.518, 2.67, 0.629], [-1.259, 1.78, 0.629], [-2.518, 6.231, 0.629], [-6.294, 5.341, 0.629], [-7.553, 2.67, 0.629], [-6.294, 1.78, 0.629], [-7.553, 6.231, 0.629], [-2.518, 0.0, 1.888], [-3.777, 4.451, 1.888], [-2.518, 3.561, 1.888], [-3.777, 0.89, 1.888], [0.0, 0.0, 1.888], [-1.259, 4.451, 1.888], [0.0, 3.561, 1.888], [-1.259, 0.89, 1.888], [-5.036, 0.0, 1.888], [-6.294, 4.451, 1.888], [-5.036, 3.561, 1.888], [-6.294, 0.89, 1.888], [-1.259, 1.78, 3.147], [-2.518, 6.231, 3.147], [-1.259, 5.341, 3.147], [-2.518, 2.67, 3.147], [-6.294, 1.78, 3.147], [-7.553, 6.231, 3.147], [-6.294, 5.341, 3.147], [-7.553, 2.67, 3.147], [-3.777, 1.78, 3.147], [-5.036, 6.231, 3.147], [-3.777, 5.341, 3.147], [-5.036, 2.67, 3.147], [-1.264, 4.452, 4.394], [-5.036, 0.007, 4.392], [-3.778, 4.45, 4.405], [-7.553, 0.003, 4.401], [-3.778, 0.9, 4.406], [-2.52, 3.556, 4.404], [-7.557, 3.556, 4.411], [-6.295, 4.45, 4.396], [-6.296, 0.899, 4.414], [-2.521, 0.003, 4.409], [-1.26, 0.892, 4.416], [-5.037, 3.56, 4.409], [-7.555, 6.223, 5.649], [-3.783, 5.334, 5.667], [-6.306, 5.344, 5.652], [-5.038, 6.19, 5.666], [-1.268, 5.382, 5.67], [-3.779, 1.804, 5.675], [-2.522, 2.658, 5.676], [-2.525, 6.237, 5.673], [-0.012, 2.654, 5.704], [-6.295, 1.81, 5.7], [-1.261, 1.782, 5.7], [-5.042, 2.679, 5.696], [-5.023, 0.106, 6.722], [-1.288, 4.348, 6.731], [-7.526, 7.109, 6.86], [-6.333, 4.461, 6.868], [-3.78, 0.815, 6.924], [-2.526, 3.629, 6.93], [-6.256, 0.819, 6.929], [-0.056, 3.638, 6.938], [-3.796, 4.485, 6.953], [-2.506, 7.088, 6.956], [-1.233, 0.871, 6.964], [-5.066, 3.578, 6.968], [-1.537, 2.847, 8.828], [-4.739, 1.628, 8.822], [-3.127, 5.796, 8.862], [-6.125, 4.306, 8.972], [-0.117, 0.176, 8.97], [-0.942, 5.121, 9.336], [-5.365, 6.486, 9.339], [-6.913, 2.242, 9.432], [-2.433, 0.857, 9.443], [-3.873, 3.62, 9.449], [-0.895, 5.08, 11.444], [-5.391, 6.521, 11.451], [-2.398, 0.825, 11.479], [-3.889, 3.654, 11.487], [-6.919, 2.24, 11.535], [-0.114, 0.097, 11.483], [-6.172, 4.389, 11.487], [-3.142, 5.802, 11.491], [-1.62, 2.958, 11.506], [-4.663, 1.524, 11.512], [-0.876, 5.093, 13.742], [-6.918, 2.243, 13.782], [-5.406, 6.514, 13.745], [-3.897, 3.667, 13.783], [-2.385, 0.819, 13.781], [-4.654, 1.529, 13.826], [-3.142, 5.803, 13.815], [-1.629, 2.955, 13.825], [-0.117, 0.098, 13.806], [-6.17, 4.386, 13.807], [-1.628, 2.953, 16.095], [-0.12, 0.106, 16.058], [-6.162, 4.38, 16.058], [-4.654, 1.532, 16.097], [-3.141, 5.804, 16.058], [-5.406, 6.515, 16.015], [-3.892, 3.657, 16.033], [-2.393, 0.826, 16.033], [-0.879, 5.09, 16.015], [-6.919, 2.242, 16.025]]}, "structure_relaxed_in_r2scan": {"lattice_angstrom": [[0.0, 7.121, 0.0], [-7.553, 0.0, 0.0], [-2.522, 1.779, 29.886]], "species": ["N", "N", "N", "N", "N", "Hf", "Hf", "Hf", "Hf", "Hf", "N", "N", "N", "N", "N", "Hf", "Hf", "Hf", "Hf", "Hf", "C", "C", "C", "C", "C", "C", "C", "C", "C", "C", "C", "C", "C", "C", "C", "C", "C", "C", "C", "C", "C", "C", "C", "C", "C", "C", "C", "C", "C", "C", "C", "C", "C", "C", "C", "C", "C", "C", "C", "C", "C", "C", "C", "C", "C", "C", "C", "C", "C", "C", "C", "C", "C", "C", "C", "C", "C", "C", "C", "C", "C", "C", "C", "C", "C", "C", "C", "C", "C", "C", "C", "C", "C", "C", "C", "C", "C", "C", "C", "C", "C", "C", "C", "C", "C", "C", "C", "C", "C", "C", "C", "C", "C", "C", "C", "C", "C", "C", "C", "C", "C", "C", "C", "C", "C", "C", "C", "C", "C", "C", "C", "C", "C", "C", "C", "C", "C", "C", "C", "C", "C", "C", "C", "C", "C", "C", "C", "C", "C", "C", "C", "C", "C", "C", "C", "C", "C", "C", "C", "C", "C", "C", "C", "C", "Hf", "Hf", "Hf", "Hf", "Hf", "N", "N", "N", "N", "N", "Hf", "Hf", "Hf", "Hf", "Hf", "N", "N", "N", "N", "N", "N", "N", "N", "N", "N", "Hf", "Hf", "Hf", "Hf", "Hf", "N", "N", "N", "N", "N", "Hf", "Hf", "Hf", "Hf", "Hf"], "cartesian_positions_angstrom": [[-5.914, 3.284, -11.569], [-2.889, 4.736, -11.569], [-4.4, 0.449, -11.544], [-7.437, 6.167, -11.534], [-1.371, 1.853, -11.534], [-0.626, 4.01, -11.513], [-5.112, 5.432, -11.496], [-3.691, 2.587, -11.496], [-6.654, 1.152, -11.442], [-2.15, 6.869, -11.44], [-5.163, 5.374, -9.474], [-3.641, 2.644, -9.474], [-0.624, 4.011, -9.447], [-6.554, 1.122, -9.363], [-2.254, 6.898, -9.364], [-1.508, 1.928, -8.934], [-7.289, 6.095, -8.934], [-4.401, 0.45, -8.857], [-2.782, 4.638, -8.82], [-6.025, 3.382, -8.818], [-2.49, 2.65, -6.941], [-6.322, 5.361, -6.941], [-5.059, 6.27, -6.945], [-3.753, 1.743, -6.944], [-1.315, 5.417, -6.914], [-7.498, 2.595, -6.91], [-3.774, 5.426, -6.933], [-5.039, 2.584, -6.932], [-0.039, 6.231, -6.844], [-1.221, 1.78, -6.844], [-2.533, 6.13, -6.671], [-6.28, 1.88, -6.672], [-2.52, 3.559, -5.708], [-1.268, 4.428, -5.699], [0.012, 3.587, -5.695], [-6.295, 4.462, -5.701], [-3.778, 4.434, -5.685], [-3.771, 0.899, -5.666], [-5.041, 3.58, -5.685], [-6.292, 0.839, -5.656], [-2.513, 0.052, -5.655], [-5.034, 7.116, -5.669], [-1.246, 0.896, -5.648], [-0.008, -0.003, -5.65], [-2.522, 2.674, -4.414], [-3.784, 1.789, -4.408], [-3.774, 5.336, -4.408], [-1.252, 5.329, -4.411], [-5.04, 2.676, -4.409], [-6.29, 5.344, -4.407], [-0.004, 2.681, -4.41], [-5.027, 6.227, -4.411], [-1.258, 1.79, -4.398], [-0.001, 6.226, -4.4], [-6.301, 1.8, -4.392], [-2.51, 6.21, -4.39], [0.0, 0.0, -3.147], [-1.259, 4.451, -3.147], [0.0, 3.561, -3.147], [-1.259, 0.89, -3.147], [-5.036, 0.0, -3.147], [-6.294, 4.451, -3.147], [-5.036, 3.561, -3.147], [-6.294, 0.89, -3.147], [-2.518, 0.0, -3.147], [-3.777, 4.451, -3.147], [-2.518, 3.561, -3.147], [-3.777, 0.89, -3.147], [-6.294, 1.78, -1.888], [0.0, 6.231, -1.888], [-6.294, 5.341, -1.888], [0.0, 2.67, -1.888], [-3.777, 1.78, -1.888], [-5.036, 6.231, -1.888], [-3.777, 5.341, -1.888], [-5.036, 2.67, -1.888], [-1.259, 1.78, -1.888], [-2.518, 6.231, -1.888], [-1.259, 5.341, -1.888], [-2.518, 2.67, -1.888], [-5.036, 3.561, -0.629], [-6.294, 0.89, -0.629], [-5.036, 0.0, -0.629], [-6.294, 4.451, -0.629], [-2.518, 3.561, -0.629], [-3.777, 0.89, -0.629], [-2.518, 0.0, -0.629], [-3.777, 4.451, -0.629], [0.0, 3.561, -0.629], [-1.259, 0.89, -0.629], [0.0, 0.0, -0.629], [-1.259, 4.451, -0.629], [-3.777, 5.341, 0.629], [-5.036, 2.67, 0.629], [-3.777, 1.78, 0.629], [-5.036, 6.231, 0.629], [-1.259, 5.341, 0.629], [-2.518, 2.67, 0.629], [-1.259, 1.78, 0.629], [-2.518, 6.231, 0.629], [-6.294, 5.341, 0.629], [-7.553, 2.67, 0.629], [-6.294, 1.78, 0.629], [-7.553, 6.231, 0.629], [-2.518, 0.0, 1.888], [-3.777, 4.451, 1.888], [-2.518, 3.561, 1.888], [-3.777, 0.89, 1.888], [0.0, 0.0, 1.888], [-1.259, 4.451, 1.888], [0.0, 3.561, 1.888], [-1.259, 0.89, 1.888], [-5.036, 0.0, 1.888], [-6.294, 4.451, 1.888], [-5.036, 3.561, 1.888], [-6.294, 0.89, 1.888], [-1.259, 1.78, 3.147], [-2.518, 6.231, 3.147], [-1.259, 5.341, 3.147], [-2.518, 2.67, 3.147], [-6.294, 1.78, 3.147], [-7.553, 6.231, 3.147], [-6.294, 5.341, 3.147], [-7.553, 2.67, 3.147], [-3.777, 1.78, 3.147], [-5.036, 6.231, 3.147], [-3.777, 5.341, 3.147], [-5.036, 2.67, 3.147], [-1.258, 4.43, 4.392], [-5.035, 0.018, 4.392], [-3.772, 4.449, 4.411], [-7.548, 0.009, 4.399], [-3.776, 0.897, 4.408], [-2.521, 3.556, 4.408], [-7.55, 3.551, 4.41], [-6.297, 4.447, 4.4], [-6.292, 0.9, 4.412], [-2.522, 0.01, 4.407], [-1.259, 0.892, 4.412], [-5.032, 3.565, 4.407], [-7.54, 6.235, 5.647], [-3.774, 5.333, 5.671], [-6.299, 5.34, 5.65], [-5.031, 6.181, 5.658], [-1.255, 5.395, 5.655], [-3.784, 1.798, 5.685], [-2.52, 2.651, 5.683], [-2.513, 6.24, 5.664], [-0.007, 2.648, 5.7], [-6.282, 1.803, 5.698], [-1.258, 1.777, 5.703], [-5.038, 2.681, 5.698], [-5.02, 0.106, 6.671], [-1.276, 4.355, 6.674], [-7.514, 7.118, 6.844], [-6.332, 4.451, 6.843], [-3.779, 0.808, 6.935], [-2.514, 3.644, 6.932], [-6.241, 0.815, 6.914], [-0.058, 3.641, 6.913], [-3.801, 4.485, 6.945], [-2.495, 7.085, 6.942], [-1.229, 0.87, 6.938], [-5.064, 3.577, 6.941], [-1.525, 2.856, 8.819], [-4.768, 1.602, 8.819], [-3.148, 5.789, 8.855], [-6.037, 4.312, 8.935], [-0.254, 0.144, 8.933], [-0.996, 5.115, 9.363], [-5.299, 6.461, 9.365], [-6.922, 2.228, 9.45], [-2.387, 0.864, 9.472], [-3.91, 3.595, 9.474], [-0.901, 5.09, 11.441], [-5.394, 6.489, 11.442], [-2.436, 0.806, 11.494], [-3.851, 3.647, 11.496], [-6.928, 2.23, 11.516], [-0.111, 0.071, 11.534], [-6.184, 4.386, 11.536], [-3.148, 5.789, 11.542], [-1.629, 2.954, 11.566], [-4.665, 1.502, 11.571], [-0.87, 5.071, 13.763], [-6.918, 2.228, 13.771], [-5.423, 6.506, 13.766], [-3.924, 3.645, 13.789], [-2.379, 0.812, 13.788], [-4.648, 1.526, 13.842], [-3.145, 5.788, 13.858], [-1.643, 2.93, 13.844], [-0.105, 0.102, 13.83], [-6.194, 4.355, 13.828], [-1.629, 2.944, 16.128], [-0.129, 0.081, 16.092], [-6.162, 4.375, 16.089], [-4.667, 1.512, 16.122], [-3.15, 5.789, 16.123], [-5.395, 6.482, 16.045], [-3.86, 3.651, 16.055], [-2.422, 0.799, 16.055], [-0.902, 5.099, 16.045], [-6.933, 2.231, 16.031]]}}], "run_times": ["structure search with the learned potential PET-MAD, 2 runs (104 to 204 atoms): 593 to 1,013 s each on 16 vCPUs (AMD EPYC).", "r²SCAN relaxation in our DFT code (204 atoms): 449 s on 16 vCPUs (AMD EPYC).", "r²SCAN single point in our DFT code (204 atoms): 432 s on 16 vCPUs (AMD EPYC)."]}